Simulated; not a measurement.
{"title": "Electromigration: the electrons' wind on Si as it jumps into a vacancy of NbSi2", "method": "Plane-wave PAW DFT, at 570 eV with a Fermi–Dirac smearing of 0.1 eV and no spin–orbit coupling, in a cell of 162 sites at the cold lattice. r²SCAN relaxed this named jump's ends, from shaken starts, and its path, by a nudged elastic band of five images that also tried three routes to the side, and searched its start and top for lower electronic states. Other routes through the crystal weren't searched here. On a spline through that band, and with no further relaxation, 9 images (half of them by symmetry) gave self-consistent Hamiltonians on 4×4×4 k-points, which the program projected on s, p and d orbitals on 2×2×2. The highest energy is that of a parabola through the top three. The wind is from our own script, and not from that program. It sets each Hamiltonian into the infinite crystal, solves for the scattered waves at the Fermi level (broadened by 0.06 eV) to all orders, fills them as a current would with one relaxation time for all, and sums their work on the atom and its yielding neighbours. Between images it interpolates the Hamiltonians by a cubic, and takes more points of that wherever the force peaks. PBEsol, RPBE and LAK take the same path, scaled to each one's own volume of the crystal, and start from the same spin state. This is a jump in the bulk, whereas atoms in a thin line mostly move along its boundaries and faces. LAK's energies aren't given.", "our tests": "From cells of 64 sites to ones of 108 or 125, r²SCAN's K changed by 1 to 11% for the own atoms of Al, Cu and Mo, by 9 µΩ·cm (over half of a value near zero) for Rh's, and by 40% for Ni in NiAl. From about 100 sites to twice as many, it changed by 7% for that jump and by 4% for one of Al in CuAl2. Twice as many images changed it by 2% or less for Mn in Cu and Nb in Al3Nb, by 3 and 12 µΩ·cm (17% and nearly all, of values near zero) for Ir in IrAl and Rh in RhSi, and by 6 to 48% for Co in Cu, Rh, Ir, W and Co2Si, whose electronic state seems to switch on the way. A band of 11 images changed it by at most 5% in five crooked jumps, and twice the broadening raised Mo's by 11%. On unrelaxed jumps in PBEsol, a rough second route through the program's own linear response gave the force at the top within about 15% in Cu and Al and 35% in Mo. The single relaxation time is untested, and matters most where electrons and holes nearly cancel.", "lab check": "This method missed its lab check. Against 14 firmly measured effective charges times resistivities, nearly all in noble or simple metals, the main method had the wrong sign in 1 (sodium, whose cold cell distorted), and erred by a factor of 1.7 on average, with a wrong sign counted as tenfold. Against 14 less certain ones it had the wrong sign in 4, and the factor was 3.3. In transition metals its sign was wrong in 3 of 4. Most measurements include the direct force, and laboratories differ severalfold. We found none for Ru, Mo, Rh, Ir, W or a compound.", "host": {"formula": "NbSi2", "structure": "C40", "space group": "P6_222 (180)", "a, b and c in r²SCAN, Å": [4.793, 4.793, 6.585]}, "jump": {"sites": "from the Si site to another", "length, Å": 2.84, "in units of a, b and c": [0.32, -0.37, 0.0], "its path, in r²SCAN": "With its copies this jump leads only along chains."}, "result": {"about": "K is the current's work over the whole jump, divided by the jump's length, the charge e and the current density. It's negative where the atom is pushed along the electrons' flow, towards the anode, and K over the metal's resistivity is the wind's part of this jump's effective charge Z*. The field's direct force isn't in it. An element's measured Z* combines all the jumps that carry it through the crystal, and a solute's also has the flow of vacancies around it.", "the wind's coefficient K, in µΩ·cm, for a current along the jump": {"r²SCAN": -27, "PBEsol": -30, "RPBE": -29, "LAK": -27}, "K with the Fermi level 0.05 eV lower and higher, in r²SCAN": [-39, -19], "direction": "The direction is uncertain, as a value lies within 20 µΩ·cm of zero or changes sign with the Fermi level. K's real sign may be the opposite, since this method often had the wrong sign against the few, uncertain measurements in transition metals.", "the size of its mean force at 10 MA/cm², in r²SCAN, eV/µm": 0.027, "the highest energy over the start, with no current, eV": {"r²SCAN": 0.49, "PBEsol": 0.54, "RPBE": 0.48}, "rates": {"about": "The common logarithm of (kT/h) exp(−E/kT), per second, for this jump once the vacancy is there, with the highest energy as E. The prefactor is assumed, so it may be a power of ten or two off. In our tests, larger cells changed such barriers by up to 7%, or by up to about 2.5 powers of ten at 105 °C.", "105 °C": {"r²SCAN": 6.4, "PBEsol": 5.7, "RPBE": 6.5}, "400 °C": {"r²SCAN": 9.5, "PBEsol": 9.1, "RPBE": 9.6}}}, "along the path, in r²SCAN": {"the atom's progress along the jump at each image, Å": [0.13, 0.43, 0.75, 1.08, 1.41, 1.76, 2.08, 2.4, 2.71], "energy at each image, eV": [0.0, 0.16, 0.4, 0.48, 0.48, 0.48, 0.4, 0.16, 0.0], "K in each stretch between images, µΩ·cm": [-23, -22, -36, -37, -37, -36, -22, -22], "its nearest atoms in r²SCAN, Å": {"at the start": ["1 Si at 2.51", "1 Nb at 2.59", "1 Si at 2.61", "1 Nb at 2.64", "1 Si at 2.70", "1 Nb at 2.72", "1 Nb at 2.77", "1 Nb at 2.86", "1 Si at 2.87"], "at the top": ["1 Si at 2.36", "1 Si at 2.48", "1 Nb at 2.53", "1 Nb at 2.56", "1 Nb at 2.59", "1 Nb at 2.80"]}, "the whole defect's resistivity, µΩ·cm per at.%": {"by our script, with Ziman's formula, along the jump": {"at the start": 63.7, "at the middle image": 64.9}, "at the start, as a mean over directions": {"by that formula": 53.5, "by the program's own solver, in r²SCAN": 54.3}}}, "series": ["The electrons' wind on the host atoms in conductors for wiring"], "structures, in r²SCAN": {"crystal": {"primitive vectors, Å": [[4.7934, 0.0, 0.0], [-2.3967, 4.1512, 0.0], [0.0, 0.0, 6.585]], "atoms, Å": ["Nb -1.1984 2.0756 1.0975", "Nb 1.1984 2.0756 5.4875", "Nb 2.3967 0 3.2925", "Si 2.3967 2.8337 3.2925", "Si -1.2557 3.4925 5.4875", "Si 1.2557 3.4925 1.0975", "Si 0 1.3176 3.2925", "Si 3.6524 0.6588 5.4875", "Si 1.141 0.6588 1.0975"], "supercell, in primitive vectors": [[0, 0, 2], [3, 0, 0], [0, 3, 0]]}, "the jump's two sites, Å": [[2.3967, 2.8337, 3.2925], [4.7934, 1.3176, 3.2925]], "the atom and its nearest at the start, from its first site": ["Si 0.105 -0.074 0.017", "Si 1.184 0.61 2.172", "Nb 1.184 -0.765 -2.233", "Si -1.124 0.651 -2.174", "Nb -1.203 -0.755 2.201", "Si -0.005 2.622 -0.002", "Nb 2.396 1.388 0", "Nb -0.035 -2.842 0.006", "Nb -2.392 1.313 0.002", "Si -2.387 -1.503 -0.002", "Si 1.134 1.974 -2.198", "Si 1.284 -2.145 2.142", "Si -1.133 1.969 2.194", "Si -1.256 -2.175 -2.197", "Si 3.608 0.61 -2.171", "Si 1.282 -3.458 -2.151", "Nb 3.61 -0.765 2.233", "Nb 1.203 3.39 2.189", "Si -1.243 -3.488 2.209", "Nb -1.204 3.395 -2.196", "Nb -3.6 -0.76 -2.195"], "the atom and its nearest at the top, from its first site": ["Si 1.486 -0.901 0.341", "Si 1.255 -2.241 2.269", "Si 1.108 0.693 2.207", "Nb 2.442 1.415 0.009", "Nb -0.041 -2.925 0.013", "Nb 1.203 -0.753 -2.233", "Nb 3.567 -0.758 2.203", "Nb -1.166 -0.767 2.21", "Si 4.729 -0.057 -0.01", "Si 2.403 -4.129 -0.008", "Si 3.497 -2.143 -2.123", "Si 1.271 -3.472 -2.173", "Si 3.63 0.646 -2.182", "Si 3.527 -3.466 2.159", "Si 1.116 1.953 -2.165", "Si -0.012 2.616 -0.01", "Si -2.308 -1.441 -0.016", "Si -1.104 0.627 -2.124", "Nb 4.835 -2.852 -0.006", "Si -1.22 -2.144 -2.175"]}, "run_times": ["r²SCAN relaxation of the perfect crystal (9 atoms): 15 s on 8 vCPUs (AMD EPYC).", "r²SCAN relaxations and nudged elastic band in the DFT code, in which at least one calculation stopped for want of memory (161 atoms): 4,693 s on 16 vCPUs (AMD EPYC).", "r²SCAN relaxations and nudged elastic band in the DFT code (161 atoms): 183 s on one H200.", "r²SCAN single points along a jump, with their models in local orbitals, in the DFT code (161 atoms): 2,797 s on 32 vCPUs (AMD EPYC).", "PBEsol stresses of the perfect crystal, for its volume, in the DFT code (9 atoms): 25 s on 8 vCPUs (AMD EPYC).", "PBEsol single points along a jump, with their models in local orbitals, in the DFT code (161 atoms): 2,595 s on 32 vCPUs (AMD EPYC).", "RPBE stresses of the perfect crystal, for its volume, in the DFT code (9 atoms): 24 s on 8 vCPUs (AMD EPYC).", "RPBE single points along a jump, with their models in local orbitals, in the DFT code (161 atoms): 2,455 s on 32 vCPUs (AMD EPYC).", "LAK stresses of the perfect crystal, for its volume, in the DFT code (9 atoms): 34 s on 8 vCPUs (AMD EPYC).", "LAK single points along a jump, with their models in local orbitals, in the DFT code (161 atoms): 5,055 s on 32 vCPUs (Intel Xeon).", "r²SCAN residual resistivity in the DFT code (161 atoms): 705 s on 16 vCPUs (AMD EPYC)."]}